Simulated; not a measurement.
{"material": "amorphous SiO₂/largely crystalline HfO₂ with an oxide layer of 75% Lu and 25% Sn", "family": "dipole layers between amorphous silica and largely crystalline hafnia", "design": {"dopant": "Sn", "codopant": "Lu", "share": 75}, "added_cations_1e14_per_cm2": {"Lu": 5.44, "Sn": 1.81}, "method": "Learned potentials made this structure. NEP89 quenched the two films, and PET-MAD relaxed them, and then, with every mass set to 25 u, melted the middle of the stack at 5000 K, held it at 3200 K for 4.5 ps, cooled it to 1400 K in 9 ps and then to 100 K, and relaxed it. r²SCAN at 500 eV (PAW, Γ point, dipole correction) then relaxed it for up to 12 steps, towards 0.12 eV/Å. Atoms tagged 0 stayed where the potentials put them, and those tagged 2 moved as one body. The undoped stacks' and crystalline oxides' values were calculated beforehand in the DFT code, with the same PAW files. A threshold shift is the vacuum step of a blank, which is the same stack with a layer of HfO₂, less this stack's.", "check_against_measurements": "This method missed its check: for six elements, differences between mean shifts were 0.32 V off, where 0.25 was allowed and predicting no change gives 0.44. That supports a large change's direction, and not its size. The other quantities are unchecked. No measured shift was compared for Lu. No measured shift was compared for Sn.", "limits": "There is no silicon channel, gate metal or fixed charge, and the layer was put at the interface by hand. The potentials have no explicit long-range electrostatics. PET-MAD's energies favour large dipoles more than r²SCAN's do, so it probably exaggerates differences between layers. The slab's free faces can set its gap. The melt's height is fixed by an assumed volume for each oxide, which the added thickness mostly repeats.", "note": "This is one small glass. Its step scatters from glass to glass by 0.6 to 1.2 V, depending on the layer, so only the mean of many is a prediction. A state's shares are as the DFT code divides it among the atoms, and another division would give other shares.", "zero_of_the_shifts": "The blank only adds HfO₂ to HfO₂, which should shift nothing, yet its vacuum step lies 0.26 ± 0.05 V from that of the stack with no layer, for an unknown cause. So the zero of these shifts is unsure by about that much, and those from the blank were mostly more negative than the measured ones.", "threshold_shift_of_all_cells_V": {"mean": -0.332, "standard_error": 0.072, "cells": 120, "mean_from_the_stack_with_no_layer": -0.061}, "r2SCAN": {"vacuum_step_hafnia_less_silica_eV": -0.529, "slab_gap_eV": 2.403, "highest_filled_state_shares": {"O": 0.92, "Si": 0.0, "Hf": 0.03, "Lu": 0.04, "Sn": 0.0}, "lowest_empty_state_shares": {"O": 0.56, "Si": 0.03, "Hf": 0.04, "Lu": 0.02, "Sn": 0.34}, "threshold_shift_V": 0.075, "largest_force_left_eV_per_angstrom": 0.057, "dopants": {"Lu": {"effective_coordination_number": 5.04, "oxygen_bond_angstrom": 2.212, "share_of_its_oxygens_on_Si": 0.44, "share_of_its_oxygens_on_Hf": 0.8}, "Sn": {"effective_coordination_number": 4.89, "oxygen_bond_angstrom": 2.019, "share_of_its_oxygens_on_Si": 0.3, "share_of_its_oxygens_on_Hf": 0.8}}, "Si_O_Si_bridges": 40, "oxygens_on_one_Si": 17, "O_O_bonds": 0}, "structure_from_the_learned_potentials": {"cell_angstrom": [10.5, 10.5, 29.0], "elements": "O O Si Si Si O O O Si O O Si O O Si O Si O Si Si O O O O O Si O Si O O O O Si O Si Si O O Si O O O O Si O O O O O O Si O O Si O O O O O O Si O Si O Si Si O O O Si Si O O O O O O O Hf O O Hf O Hf O Hf Hf O Hf O Hf Hf O O Hf O O O Hf O O O O O O Hf O O Hf O O Hf O O Hf O Hf O Hf O Hf Hf Hf O Hf O Hf O O O Hf O O O O O O O O O Hf O O Hf O O O Lu Lu O Lu Lu O Sn O Lu O O O Sn O Lu O O O", "tags": "111000111001100110111010000111100000001000100111101011110011111010111000221111211121221112211211222122211221112111112111122122111212121122111112111111111111111111111", "positions_angstrom": [[5.179, 9.12, 10.644], [9.648, 0.684, 10.463], [4.797, 7.585, 11.31], [5.177, 0.056, 6.741], [10.236, 8.836, 7.127], [8.065, 0.122, 8.44], [4.427, 7.885, 15.722], [1.887, 9.876, 10.086], [5.947, 2.597, 11.165], [1.141, 4.42, 7.52], [4.697, 5.555, 5.56], [3.956, 9.438, 16.009], [7.348, 2.987, 11.904], [2.021, 5.082, 5.156], [1.091, 3.98, 5.954], [3.112, 8.016, 11.516], [2.184, 0.546, 14.18], [6.965, 6.523, 6.704], [9.074, 10.02, 9.538], [4.778, 4.953, 9.356], [1.169, 6.35, 9.351], [5.476, 10.496, 8.304], [7.845, 6.907, 9.0], [4.266, 1.364, 6.342], [8.49, 2.088, 6.711], [3.159, 6.142, 5.686], [2.283, 10.496, 5.37], [5.192, 0.071, 9.887], [4.857, 6.967, 12.915], [1.416, 1.958, 10.316], [4.735, 6.413, 10.113], [9.384, 10.019, 6.331], [2.674, 8.983, 5.884], [4.204, 9.258, 6.462], [2.622, 1.268, 6.354], [8.585, 3.684, 6.368], [8.774, 4.814, 7.548], [2.877, 6.382, 7.273], [2.304, 0.845, 9.535], [6.706, 0.15, 6.135], [2.934, 7.616, 5.002], [1.292, 8.655, 6.716], [9.928, 2.409, 12.354], [8.154, 0.487, 6.862], [1.854, 2.555, 5.776], [8.376, 8.967, 10.544], [3.196, 4.605, 9.155], [5.027, 2.893, 17.079], [5.576, 3.859, 10.236], [9.471, 7.399, 6.934], [4.584, 2.6, 13.748], [7.084, 4.106, 5.777], [6.69, 7.23, 11.454], [10.371, 2.091, 10.773], [6.271, 1.114, 10.545], [8.818, 7.421, 14.412], [10.009, 3.853, 5.521], [5.543, 4.683, 7.924], [1.998, 10.469, 12.634], [5.202, 10.418, 16.18], [7.966, 7.418, 10.497], [4.387, 4.173, 14.11], [1.998, 9.229, 11.577], [2.164, 1.002, 7.914], [8.925, 8.882, 15.192], [2.068, 5.464, 8.337], [9.739, 3.418, 10.086], [3.837, 0.965, 9.988], [4.69, 2.426, 12.148], [8.352, 6.4, 7.566], [6.032, 5.204, 6.45], [10.206, 9.215, 8.708], [9.595, 3.412, 22.353], [2.09, 10.273, 21.734], [7.025, 2.045, 21.426], [8.318, 4.898, 13.588], [0.631, 3.835, 15.707], [1.467, 8.964, 19.529], [3.532, 8.673, 22.183], [7.753, 4.077, 17.606], [5.776, 3.483, 19.396], [7.902, 9.789, 18.296], [10.174, 8.756, 23.998], [6.147, 3.884, 21.255], [2.12, 1.678, 23.659], [3.301, 1.636, 21.996], [9.015, 4.199, 11.789], [8.162, 4.393, 20.338], [8.006, 2.525, 18.963], [4.349, 3.455, 22.149], [8.907, 1.494, 22.148], [10.335, 2.089, 16.453], [1.783, 7.078, 17.744], [7.031, 4.829, 22.894], [6.127, 0.089, 21.046], [9.804, 9.429, 18.656], [9.986, 7.106, 22.112], [7.433, 7.82, 23.924], [6.157, 6.693, 22.973], [10.06, 5.899, 16.799], [10.1, 10.248, 21.858], [1.725, 3.628, 21.86], [2.201, 8.724, 23.813], [4.426, 1.036, 20.203], [0.878, 1.063, 14.99], [0.846, 6.999, 23.573], [1.944, 6.888, 21.874], [1.826, 1.817, 20.253], [6.107, 7.439, 19.94], [10.089, 3.361, 18.431], [2.113, 5.104, 23.882], [0.603, 0.225, 19.982], [6.154, 5.824, 15.301], [9.419, 1.534, 20.207], [9.057, 5.422, 18.466], [7.755, 6.912, 18.613], [8.94, 5.316, 22.114], [8.638, 1.212, 17.534], [1.199, 3.692, 19.723], [5.266, 6.169, 18.478], [1.985, 7.05, 19.744], [3.244, 5.249, 22.174], [0.732, 3.461, 23.554], [2.9, 5.084, 20.046], [8.603, 8.616, 22.519], [10.116, 1.496, 23.841], [3.946, 6.072, 14.653], [0.219, 5.589, 19.813], [2.839, 9.719, 14.859], [7.6, 10.41, 22.517], [4.33, 4.414, 18.288], [10.136, 5.287, 23.894], [2.261, 3.82, 18.041], [5.617, 8.464, 21.736], [7.627, 6.908, 21.484], [5.275, 5.755, 21.203], [4.162, 6.84, 23.234], [4.528, 0.097, 22.421], [5.884, 8.863, 18.464], [7.573, 9.211, 20.294], [1.049, 9.232, 17.438], [6.708, 0.863, 19.03], [3.74, 7.841, 20.302], [0.908, 10.346, 23.447], [8.502, 10.064, 14.195], [8.688, 2.57, 15.291], [1.892, 6.157, 14.798], [6.202, 7.342, 16.916], [8.136, 1.511, 13.629], [10.405, 8.961, 15.852], [4.711, 0.892, 18.027], [10.18, 5.584, 14.58], [3.678, 5.305, 16.532], [0.638, 6.574, 11.19], [3.313, 1.72, 14.209], [6.648, 3.632, 15.795], [0.87, 0.747, 17.868], [0.625, 8.376, 11.879], [7.828, 8.796, 16.446], [1.628, 5.309, 16.704], [9.067, 6.357, 11.131], [7.066, 6.586, 13.535], [6.078, 2.164, 14.302], [3.098, 9.707, 17.392], [0.359, 5.118, 12.459]]}, "structure_after_r2SCAN": {"cell_angstrom": [10.5, 10.5, 29.0], "elements": "O O Si Si Si O O O Si O O Si O O Si O Si O Si Si O O O O O Si O Si O O O O Si O Si Si O O Si O O O O Si O O O O O O Si O O Si O O O O O O Si O Si O Si Si O O O Si Si O O O O O O O Hf O O Hf O Hf O Hf Hf O Hf O Hf Hf O O Hf O O O Hf O O O O O O Hf O O Hf O O Hf O O Hf O Hf O Hf O Hf Hf Hf O Hf O Hf O O O Hf O O O O O O O O O Hf O O Hf O O O Lu Lu O Lu Lu O Sn O Lu O O O Sn O Lu O O O", "tags": "111000111001100110111010000111100000001000100111101011110011111010111000221111211121221112211211222122211221112111112111122122111212121122111112111111111111111111111", "positions_angstrom": [[5.268, 9.17, 10.661], [9.712, 0.763, 10.393], [4.909, 7.614, 11.295], [5.177, 0.056, 6.741], [10.236, 8.836, 7.127], [8.065, 0.122, 8.44], [4.726, 7.968, 15.668], [1.97, 9.894, 10.083], [6.08, 2.634, 11.139], [1.141, 4.42, 7.52], [4.697, 5.555, 5.56], [4.247, 9.514, 15.953], [7.495, 3.077, 11.812], [2.021, 5.082, 5.156], [1.091, 3.98, 5.954], [3.203, 8.024, 11.489], [2.44, 0.605, 14.169], [6.965, 6.523, 6.704], [9.11, 10.068, 9.531], [4.798, 4.971, 9.364], [1.171, 6.369, 9.336], [5.476, 10.496, 8.304], [7.905, 6.918, 9.009], [4.266, 1.364, 6.342], [8.49, 2.088, 6.711], [3.159, 6.142, 5.686], [2.283, 10.496, 5.37], [5.262, 0.113, 9.892], [4.997, 7.037, 12.895], [1.511, 1.99, 10.298], [4.809, 6.441, 10.093], [9.384, 10.019, 6.331], [2.674, 8.983, 5.884], [4.204, 9.258, 6.462], [2.622, 1.268, 6.354], [8.585, 3.684, 6.368], [8.774, 4.814, 7.548], [2.877, 6.382, 7.273], [2.379, 0.861, 9.53], [6.706, 0.15, 6.135], [2.934, 7.616, 5.002], [1.292, 8.655, 6.716], [10.075, 2.476, 12.305], [8.154, 0.487, 6.862], [1.854, 2.555, 5.776], [8.437, 9.023, 10.56], [3.208, 4.64, 9.17], [5.403, 3.003, 17.051], [5.591, 3.878, 10.241], [9.471, 7.399, 6.934], [4.845, 2.649, 13.778], [7.084, 4.106, 5.777], [6.783, 7.251, 11.42], [10.468, 2.151, 10.72], [6.372, 1.161, 10.481], [9.069, 7.464, 14.388], [10.009, 3.853, 5.521], [5.543, 4.683, 7.924], [2.24, 10.533, 12.62], [5.492, 10.501, 16.067], [8.066, 7.464, 10.49], [4.642, 4.233, 14.072], [2.135, 9.283, 11.588], [2.164, 1.002, 7.914], [9.247, 8.934, 15.143], [2.068, 5.464, 8.337], [9.856, 3.489, 10.044], [3.907, 1.009, 9.989], [4.895, 2.396, 12.186], [8.352, 6.4, 7.566], [6.032, 5.204, 6.45], [10.206, 9.215, 8.708], [10.011, 3.558, 22.292], [2.506, 10.418, 21.674], [7.451, 2.19, 21.327], [8.528, 4.919, 13.592], [0.944, 3.911, 15.69], [1.841, 9.073, 19.477], [3.948, 8.819, 22.122], [8.13, 4.189, 17.552], [6.185, 3.646, 19.354], [8.291, 9.909, 18.246], [10.59, 8.902, 23.937], [6.552, 4.027, 21.215], [2.536, 1.823, 23.598], [3.717, 1.782, 21.936], [9.163, 4.271, 11.755], [8.565, 4.528, 20.282], [8.363, 2.65, 18.942], [4.765, 3.6, 22.088], [9.323, 1.639, 22.088], [10.663, 2.167, 16.445], [2.122, 7.18, 17.69], [7.447, 4.974, 22.833], [6.541, 0.228, 20.999], [10.183, 9.508, 18.572], [10.402, 7.252, 22.051], [7.849, 7.965, 23.864], [6.573, 6.838, 22.912], [10.402, 6.011, 16.766], [10.516, 10.393, 21.797], [2.141, 3.774, 21.799], [2.617, 8.87, 23.752], [4.807, 1.194, 20.148], [1.127, 1.136, 14.941], [1.263, 7.145, 23.512], [2.36, 7.034, 21.814], [2.192, 1.954, 20.198], [6.479, 7.568, 19.884], [10.45, 3.476, 18.398], [2.529, 5.249, 23.822], [1.01, 0.35, 19.916], [6.431, 5.922, 15.268], [9.81, 1.649, 20.146], [9.405, 5.541, 18.438], [8.098, 7.025, 18.551], [9.356, 5.462, 22.053], [9.005, 1.311, 17.505], [1.56, 3.821, 19.685], [5.61, 6.295, 18.414], [2.376, 7.179, 19.692], [3.66, 5.395, 22.113], [1.148, 3.607, 23.493], [3.306, 5.216, 19.974], [9.019, 8.761, 22.458], [10.532, 1.642, 23.78], [4.213, 6.129, 14.628], [0.586, 5.719, 19.781], [3.073, 9.766, 14.849], [8.016, 10.555, 22.456], [4.692, 4.535, 18.263], [10.552, 5.432, 23.833], [2.612, 3.916, 18.006], [6.033, 8.61, 21.675], [8.039, 7.062, 21.424], [5.688, 5.901, 21.145], [4.578, 6.985, 23.174], [4.944, 0.242, 22.36], [6.246, 9.009, 18.411], [7.97, 9.349, 20.229], [1.384, 9.296, 17.369], [7.079, 0.982, 18.98], [4.134, 7.982, 20.251], [1.324, 10.492, 23.386], [8.83, 10.118, 14.14], [8.998, 2.649, 15.256], [2.172, 6.199, 14.748], [6.514, 7.48, 16.862], [8.388, 1.565, 13.632], [10.734, 9.005, 15.777], [5.102, 0.969, 17.966], [10.454, 5.582, 14.575], [3.994, 5.402, 16.514], [0.785, 6.677, 11.2], [3.585, 1.76, 14.264], [7.007, 3.755, 15.753], [1.233, 0.837, 17.801], [0.743, 8.464, 11.912], [8.167, 8.906, 16.403], [1.949, 5.392, 16.675], [9.193, 6.45, 11.151], [7.316, 6.645, 13.495], [6.357, 2.255, 14.303], [3.439, 9.775, 17.36], [0.54, 5.178, 12.412]]}, "run_times": ["melt and quench of 2 cells with the learned potential PET-MAD, 64 runs (165 atoms): 3,863 to 7,156 s each on 4 vCPUs (AMD EPYC).", "r²SCAN relaxation, 128 runs (165 atoms): 141 to 1,082 s each on 16 vCPUs (AMD EPYC, Intel Xeon).", "HSE06 single point, 4 runs (165 atoms): 471 to 678 s each on 16 vCPUs (AMD EPYC)."]}